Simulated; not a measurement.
{"formula": "La3YGe2", "space_group": "Immm", "property": "magnetic moments under pressure", "method": {"name": "r²SCAN, from cells of slightly less and more volume with the shape and atoms relaxed, at 0 K", "program": "dft", "known_error": "In our tests of r²SCAN on three strongly magnetic metals, the net moment's fall with pressure was within 12% of the measured one in two of them, but three times too small in YFe₂, and in 29 crystals whose d ln m/d ln V was 1 or more, another meta-GGA found no magnetic order in half, and typically differed by a factor of two in the rest."}, "notes": ["The remaining notes are on the crystal's structure and ground state.", "r²SCAN can give a metal moments that are too large, or that the real one lacks, and can choose the wrong order."], "values": {"log_moment_slope_with_log_volume": 1.37, "hydrostatic_bulk_modulus_GPa": 53.6}, "structure": {"cell": {"a": 4.51, "b": 4.687, "c": 16.816}, "sites": [["La", "2a", 0, 0, 0], ["La", "4j", 0.5, 0, 0.1824], ["Y", "2c", 0.5, 0.5, 0], ["Ge", "4j", 0.5, 0, 0.3707]], "relaxed_in": "r²SCAN", "starting_structure": "a calculated one from the Alexandria database"}, "ground_state": {"method": "r²SCAN", "program": "dft", "energy_above_hull_meV_per_atom": 62, "magnetic_order": "antiferromagnetic"}, "notes_on_the_results": {"notes": ["With 2% less and more volume (steps of 0.02 in ln V), and the shape and atoms relaxed, in the same magnetic order, the pressure changes by +1.11 and −1.03 GPa, which is a bulk modulus of 53.6 GPa. Each 1% of volume changes a by 0.41%, b by 0.36% and c by 0.22%.", "The integral of the spin density's size, which is 0.30 μB per atom, changes by −2.56% when squeezed and by +2.91% when stretched, so d ln m/d ln V is 1.37."]}, "run_times": {"this_property": ["r²SCAN relaxation in a fixed cell, 6 runs (12 atoms, 256 k-points, spin-polarised): from 64 s to 95 s (both of those: 2 steps) on 16 vCPUs (AMD EPYC), summing to 7.8 min."]}}